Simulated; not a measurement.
{"title": "Ag dissolved in Nb₂N", "series": ["Ag in conducting nitrides, between the sites", "Ag in conducting nitrides, on a metal's site", "Ag in conducting nitrides, on a non-metal's site", "Guests in Nb₂N, between the sites", "Guests in Nb₂N, on the N site", "Guests in Nb₂N, on the Nb site"], "method": "Plane-wave PAW DFT in our DFT code, in a neutral periodic cell of the ideal crystal, of fixed size, at 0 K, with no zero-point energy or spin–orbit coupling. The learned potential PET-OMat-S 1.0 proposed starting structures, and gives none of the values. r²SCAN relaxed them with quicker settings: a 2×2×2 k-mesh, a smearing of 0.2 eV, coarser grids, larger cores for a host's late metals, and plane waves that fade out around 390 eV. r²SCAN's energies are single points at those structures, on a 6×6×6 mesh (interpolated from a coarser one) with that cutoff at 510 eV and a search for lower electronic and magnetic states, and are extrapolated from a smearing of 0.1 eV to none. PBEsol, RPBE and optB86b-vdW gave single points on the coarse mesh, with spin only where r²SCAN has moments and with those structures stretched to each one's own lattice, and take r²SCAN's correction for the mesh.", "definitions": "A solution energy is that of putting one guest atom in the crystal, and is positive where that costs energy. The guest comes from face-centred cubic Ag. A removed host atom goes to a reservoir at either of two limits. Each is where the host meets that pure element (body-centred cubic Nb; N₂ gas) or, if that comes first, where the other element's vacancies cost nothing. Each method has its own limits, which are named as in r²SCAN. These are outer bounds, which ignore antisites, the host's other compounds and any that the guest would form. A relaxation volume is by how much the defect would swell the crystal at a fixed shape (which the bulk modulus also assumes), from the cell's pressure. The strain energy is roughly what that swelling would take off the solution energy, and hasn't been taken off. A route's highest saddle includes the making of any vacancy, and so is its activation energy in equilibrium, along its easiest direction. Routes and sites that aren't listed aren't compared, and may be lower.", "known_errors": "These solution energies haven't been checked against measurements. Interstitials' barriers in compounds haven't been checked against measurements. In compounds, activation energies were on average 51% off the measured ones, and 9 of 10 were too high. That misses our mark for the values. In tests, a final mesh 1.6 times as dense moved 9 solution energies by 0.03 eV on average (0.9% of their size, and 0.06 eV at most). Cells of twice the size moved 15 solution energies by 0.05 eV on average (1.4% of their size, and 0.19 eV at most). VASP in our DFT code's place moved 9 solution energies by 0.01 eV on average (0.3% of their size, and 0.03 eV at most).", "host": {"name": "Nb₂N", "structure": "ε-Fe₂N type, a hexagonal metal with half its octahedral holes filled", "space_group": "P-31m (162)", "r²SCAN lattice constants, Å": [5.304, 5.304, 4.977], "r²SCAN bulk modulus, GPa": 270, "supercell": "108 sites, at least 11.72 Å from their images", "formation energy, eV per atom": {"r²SCAN": -1.05, "PBEsol": -1.07, "RPBE": -0.81, "optB86b-vdW": -1.05}, "r²SCAN mean Bader charges, e": {"Nb": 0.89, "N": -1.78}, "r²SCAN chemical potentials, in eV from the pure elements'": {"Nb-rich": {"Nb": 0.0, "N": -3.15}, "N-rich": {"Nb": -1.58, "N": 0.0}}}, "sites": {"on the Nb site": {"solution energy, eV": {"against pure Nb": {"r²SCAN": 3.29, "PBEsol": 3.32, "RPBE": 3.18, "optB86b-vdW": 3.26}, "Nb-rich": {"r²SCAN": 3.29, "PBEsol": 3.32, "RPBE": 3.18, "optB86b-vdW": 3.26}, "N-rich": {"r²SCAN": 1.71, "PBEsol": 1.71, "RPBE": 1.96, "optB86b-vdW": 1.68}}, "agreement": "r²SCAN, PBEsol, RPBE and optB86b-vdW put its value against pure Nb from 3.18 to 3.32 eV, a spread of 4% of r²SCAN's value.", "in r²SCAN": {"guest's nearest atoms' distances, Å": {"N": [2.35, 2.4, 2.41], "Nb": [2.87, 2.89, 2.89, 2.94, 2.94, 3.05, 3.05]}, "guest's Bader charge, e": -0.26, "guest's Bader volume, Å³": 16.9, "guest's moment, μB": 0.0, "relaxation volume, Å³": 2.2, "those distances in the perfect crystal, Å": {"N": [2.16, 2.17, 2.17]}, "guest's distance from the site, Å": 0.26, "largest move of a host atom, Å": 0.2, "strain energy of the fixed cell, eV": 0.0, "atoms around the guest (x y z from it, Å)": "N -1.03 1.78 1.13; N 1.81 0.12 -1.57; N -1.02 -1.51 -1.57; Nb 0.84 -1.46 2.32; Nb 0.80 1.65 2.23; Nb -1.83 0.13 2.23; Nb 2.58 -1.38 -0.26; Nb -0.10 -2.93 -0.26; Nb 2.57 1.62 -0.23; Nb -2.69 -1.42 -0.23; Nb 0.83 -1.44 -2.69; Nb -0.07 3.15 -0.20; Nb -2.70 1.64 -0.20; Nb 0.86 1.60 -2.75; Nb -1.81 0.06 -2.75"}}, "on the N site": {"solution energy, eV": {"against pure N": {"r²SCAN": 8.88, "PBEsol": 9.12, "RPBE": 8.14, "optB86b-vdW": 8.94}, "Nb-rich": {"r²SCAN": 5.72, "PBEsol": 5.9, "RPBE": 5.7, "optB86b-vdW": 5.79}, "N-rich": {"r²SCAN": 8.88, "PBEsol": 9.12, "RPBE": 8.14, "optB86b-vdW": 8.94}}, "agreement": "r²SCAN, PBEsol, RPBE and optB86b-vdW put its value against pure N from 8.14 to 9.12 eV, a spread of 11% of r²SCAN's value.", "in r²SCAN": {"guest's nearest atoms' distances, Å": {"Nb": [2.52, 2.52, 2.52, 2.52, 2.52, 2.52], "N": [3.15, 3.16, 3.16]}, "guest's Bader charge, e": -1.32, "guest's Bader volume, Å³": 19.8, "guest's moment, μB": 0.0, "relaxation volume, Å³": 21.4, "those distances in the perfect crystal, Å": {"Nb": [2.17, 2.17, 2.17, 2.17, 2.17, 2.17]}, "guest's distance from the site, Å": 0.01, "largest move of a host atom, Å": 0.4, "strain energy of the fixed cell, eV": 0.27, "atoms around the guest (x y z from it, Å)": "Nb -1.20 1.68 -1.45; Nb -0.85 -1.88 -1.45; Nb -2.04 0.19 1.46; Nb 2.05 0.20 -1.45; Nb 1.19 1.67 1.46; Nb 0.86 -1.87 1.46; N -2.73 1.58 0.01; N 2.74 1.58 0.01; N 0.00 -3.16 0.01", "each Wyckoff site's energy over the lowest, with the quicker settings, eV": [["1a", 0.41], ["2d", 0.0]]}}, "added, as an interstitial": {"solution energy, eV": {"r²SCAN": 6.68, "PBEsol": 6.73, "RPBE": 6.62, "optB86b-vdW": 6.58}, "agreement": "r²SCAN, PBEsol, RPBE and optB86b-vdW put it from 6.58 to 6.73 eV, a spread of 2% of r²SCAN's value.", "in r²SCAN": {"form": "The guest lies off the sites, 0.9 Å from the nearest. Empty or shared site: N (0.9 Å from the guest). An atom of N (3.3 Å from the guest) lies off the sites, 2.15 Å from an atom of Nb.", "guest's nearest atoms' distances, Å": {"Nb": [2.42, 2.42, 2.43, 2.78, 2.78, 2.78]}, "guest's Bader charge, e": -1.16, "guest's Bader volume, Å³": 19.0, "guest's moment, μB": 0.0, "relaxation volume, Å³": 22.1, "atoms around the guest (x y z from it, Å)": "Nb -1.40 1.89 -0.60; Nb -0.93 -2.16 -0.59; Nb 2.34 0.26 -0.59; Nb -1.80 0.03 2.12; Nb 0.93 1.55 2.12; Nb 0.88 -1.58 2.11; N 0.00 0.00 3.27; Nb 0.87 1.54 -2.80; Nb -1.76 -0.02 -2.80; Nb 0.90 -1.52 -2.80; N -2.77 1.55 0.97; N 2.74 1.62 0.97; N 0.04 -3.18 0.97", "strain energy of the fixed cell, eV": 0.28}}}, "compared": {"Nb-rich": {"lowest of these sites": {"r²SCAN": "Nb site", "PBEsol": "Nb site", "RPBE": "Nb site", "optB86b-vdW": "Nb site"}, "each route's highest saddle over the guest on its lowest site, eV": {"as an interstitial": {"r²SCAN": 4.78, "PBEsol": 4.66, "RPBE": 4.76, "optB86b-vdW": 4.53}, "by Nb vacancies": {"r²SCAN": 5.97, "PBEsol": 6.23, "RPBE": 5.53, "optB86b-vdW": 6.05}}, "lowest of these routes": {"r²SCAN": "as an interstitial", "PBEsol": "as an interstitial", "RPBE": "as an interstitial", "optB86b-vdW": "as an interstitial"}}, "N-rich": {"lowest of these sites": {"r²SCAN": "Nb site", "PBEsol": "Nb site", "RPBE": "Nb site", "optB86b-vdW": "Nb site"}, "each route's highest saddle over the guest on its lowest site, eV": {"as an interstitial": {"r²SCAN": 6.36, "PBEsol": 6.27, "RPBE": 5.98, "optB86b-vdW": 6.1}, "by Nb vacancies": {"r²SCAN": 4.39, "PBEsol": 4.62, "RPBE": 4.31, "optB86b-vdW": 4.47}}, "lowest of these routes": {"r²SCAN": "by Nb vacancies", "PBEsol": "by Nb vacancies", "RPBE": "by Nb vacancies", "optB86b-vdW": "by Nb vacancies"}}}, "run_times": ["r²SCAN relaxation of the perfect supercell, in our DFT code (108 atoms): 61 s on 16 vCPUs (AMD EPYC).", "r²SCAN single points at the full cutoff, on the fine mesh with a search for lower electronic states, and on the coarse mesh, in our DFT code, 4 runs (108 to 109 atoms): 679 to 2,107 s each on 16 vCPUs (AMD EPYC, Intel Xeon).", "single points in PBEsol, RPBE, optB86b-vdW, in our DFT code, 4 runs (108 to 109 atoms): 146 to 1,149 s each on 8 vCPUs (AMD EPYC, Intel Xeon).", "relaxations of a reference crystal or molecule in each functional, in our DFT code, 8 runs (1 to 9 atoms): 7 to 87 s each on 8 vCPUs (AMD EPYC).", "a search for single sites' forms with the learned potential PET-OMat-S 1.0, which only proposes structures, 2 runs (108 atoms): 101 to 186 s each on 4 vCPUs (AMD EPYC, Intel Xeon).", "r²SCAN relaxations of one site, in our DFT code, 2 runs (108 atoms): 96 to 400 s each on 8 vCPUs (Intel Xeon).", "r²SCAN single points at the full cutoff, on the fine mesh with a search for lower electronic states, and on the coarse mesh, in our DFT code, 2 runs (108 to 109 atoms): 633 to 787 s each on 32 vCPUs (AMD EPYC 9755, Intel Xeon).", "a search for forms and paths with the learned potential PET-OMat-S 1.0, which only proposes structures (109 atoms): 1,320 s on 8 vCPUs (Intel Xeon).", "a stretch of the search for the lowest path, which is many r²SCAN relaxations and elastic bands, in our DFT code, 3 runs (109 atoms): 1,147 to 3,216 s each on 16 vCPUs (AMD EPYC, Intel Xeon).", "single points in HSE06, in our DFT code (109 atoms): 52 s on one H100."]}